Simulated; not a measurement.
{"formula": "Pb2B2O5", "space_group": "P1", "property": "point defect", "of": {"defect": "Pb vacancy", "site": ["Pb", "1a", 0.566, 0.9541, 0.8559]}, "method": {"name": "HSE06 supercell at one k-point, with the atoms held where r²SCAN left them after a search in PBEsol, and corrected for its size", "program": "VASP 6.6.1, with our DFT code for the band gap and the permittivities, and pydefect 0.10.1 for the correction", "known_error": "This sort of defect wasn't checked systematically, but donors' levels deeper than 0.1 eV were 0.3 eV from measured ones on average, and anion vacancies' 0.5 eV; it binds localised holes less deeply than our study in r²SCAN, by up to 2 eV in the widest gaps."}, "notes": ["At a charge of 0 or above, the vacancy's holes can bond the anions around it in many ways. So further starting structures brought those anions together, or moved one towards the empty site. The most promising new structures, if any, were also relaxed in r²SCAN, and count where it finds them clearly lower. A still lower one isn't ruled out.", "In such a compound of Pb, HSE06's gap may be too wide as well as too narrow, and the levels' depths err with it.", "The remaining notes are on the crystal's structure and ground state.", "The gap in r²SCAN is typically 20 to 30% too narrow, by our tests.", "With spin–orbit coupling a gap in r²SCAN is usually too narrow, so it needn't be nearer the real one than the gap without."], "structure": {"cell": {"a": 6.999, "b": 7.243, "c": 7.843, "alpha": 76.39, "beta": 76.63, "gamma": 73.66}, "sites": [["Pb", "1a", 0, 0, 0], ["Pb", "1a", 0.0168, 0.0841, 0.4871], ["Pb", "1a", 0.1926, 0.5564, 0.328], ["Pb", "1a", 0.566, 0.9541, 0.8559], ["Pb", "1a", 0.6642, 0.4707, 0.6621], ["Pb", "1a", 0.7514, 0.4872, 0.1711], ["B", "1a", 0.0431, 0.6396, 0.7983], ["B", "1a", 0.1895, 0.3099, 0.6991], ["B", "1a", 0.2023, 0.3453, 0.0069], ["B", "1a", 0.4906, 0.8596, 0.3942], ["B", "1a", 0.5234, 0.1634, 0.1583], ["B", "1a", 0.53, 0.1572, 0.4825], ["O", "1a", 0.0334, 0.2586, 0.0983], ["O", "1a", 0.0455, 0.1889, 0.7305], ["O", "1a", 0.0782, 0.5215, 0.6735], ["O", "1a", 0.117, 0.562, 0.9557], ["O", "1a", 0.305, 0.266, 0.8427], ["O", "1a", 0.3255, 0.2877, 0.5236], ["O", "1a", 0.3445, 0.3235, 0.1262], ["O", "1a", 0.4699, 0.9702, 0.2272], ["O", "1a", 0.4866, 0.6675, 0.4335], ["O", "1a", 0.5153, 0.9504, 0.5223], ["O", "1a", 0.614, 0.2102, 0.2933], ["O", "1a", 0.6627, 0.1712, 0.5965], ["O", "1a", 0.6709, 0.1463, 0.9938], ["O", "1a", 0.9023, 0.4318, 0.407], ["O", "1a", 0.9314, 0.8271, 0.7695]], "relaxed_in": "r²SCAN", "starting_structure": "a calculated one from the Materials Project"}, "values": {"host_band_gap_eV": 3.76, "stable_charges": [0, -1, -2], "further_charges_may_be_stable": true, "transition_levels": [{"charges": "0/-1", "above_valence_band_eV": null, "below_conduction_band_eV": null}, {"charges": "-1/-2", "above_valence_band_eV": 1.03, "below_conduction_band_eV": 2.74}]}, "ground_state": {"method": "r²SCAN", "program": "our DFT code", "energy_above_hull_meV_per_atom": 0, "magnetic_order": "none"}, "notes_on_the_results": {"notes": ["Charges from +2 to −2 were calculated, in a supercell of 108 atoms whose images lie 11.7 Å apart. There, at one mean-value k-point, away from Γ, VASP relaxed 40 defect structures with PBEsol, and then, with r²SCAN, the best at each charge that the defect held. A relaxation stops, often at its first step in the second functional, once it is predicted to gain under 4 meV more in the first or 8 meV in the second, and that gain is counted. One that runs out of steps may have up to 50 meV left. The size correction (after Kumagai and Oba) uses a static permittivity of 10.8 to 16.0 by axis. Of three sites it is on the one that is lowest at a charge of −2, by 0.24 and 0.53 eV in PBEsol. Its other charges were started only there, and on another site its levels may differ. Of the six sites that Pb has, only three were calculated.", "VASP then ran HSE06 on three of the defect's structures and on the perfect cell, with the atoms held. Those are the states that were stable in r²SCAN or might become so, and the hybrid hasn't tested any other charge. The valence-band top is the perfect cell's highest level, moved by r²SCAN's step from its k-point to the true top, and the gap of 3.8 eV is HSE06's by our DFT code. These values leave out spin–orbit coupling, which narrows the ground state's gap by 0.14 eV.", "As the Fermi level rises through the gap, the defect's charge goes from 0 to −1, then −2. (0/−1) isn't settled: at a charge of 0, a further hole may well be held like the one before it, but this method can't show by how much. (−1/−2) lies 1.03 eV above the valence-band top and 2.74 eV below the conduction-band bottom. It isn't known whether the defect can turn positive.", "Counting from the valence-band top, the study from r²SCAN's energies, in the same gap, has (0/−1) not settled; (−1/−2) at 1.41 eV. That study's energy at a charge of −1 isn't plain r²SCAN's, whose self-interaction tends to spread a carrier. The trapped hole's energy is taken from its orbital, as calculated in the same structure without that carrier.", "At a charge of −2, its 5 nearest O (at first 2.30 to 2.73 Å away) move by up to 0.3 Å outwards. At a charge of −1, with one unpaired electron and 85% of the atoms' spin on three O and one Pb, its 5 nearest O (at first 2.30 to 2.73 Å away) move by up to 0.4 Å outwards.", "With self-interaction taken out, the study in r²SCAN traps a hole 1.41 eV from the valence-band top, at a charge of −1. Methods can differ by half an eV or more on such a carrier, even on one structure."]}, "run_times": {"this_property": ["Our DFT code, r²SCAN single point (27 atoms, 36 k-points): 12 s on 16 vCPUs (AMD EPYC).", "Our DFT code, HSE06 single point with band energies (27 atoms, 18 k-points, bands at 4 k-points): 3.3 min on 16 vCPUs (AMD EPYC).", "Our DFT code, r²SCAN single point with band energies (27 atoms, 60 k-points, bands at 4 k-points): 17 s on 16 vCPUs (AMD EPYC).", "Our DFT code, r²SCAN DFPT Γ-point phonons, permittivity and Born charges with their ground state (27 atoms, 36 k-points, further k-points of its own for the field's response): 1.8 min on 16 vCPUs (AMD EPYC).", "pydefect, finite-size charge corrections, 43 runs: 2 to 12 s each on 4 vCPUs, summing to 2.5 min.", "Its runs, timed or not, include those on the perfect crystal, and the semilocal search for the defect's structures."]}}